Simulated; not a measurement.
{"series": "Crystals of M(C5H4I)(C5H5) (C5H4I is Ic1cc[cH-]c1; C5H5 is c1cc[cH-]c1)", "what_changes": "the metal M, or the crystal's form", "about": "These values are gathered from the members' own records, and the series may have further members that aren't given here. A pair of members is compared in the methods that have both. The methods disagree on it if two put it in opposite orders, each by more than any stated margin, and it's otherwise too close to tell if one is within that margin. Signs are counted likewise. A percentage is null where the mean size is within the margin. Agreement between methods doesn't show that they're right.", "quantities": [{"quantity": "the static energy of sublimation, in kJ/mol", "methods_and_checks": ["Plane-wave PAW DFT in VASP 6.6.1, at 520 eV, without spin–orbit coupling. rev-vdW-DF2 relaxed the crystal, with its cell and in its starting symmetry unless a mode at Γ proved clearly unstable, and the free molecule. r²SCAN-D4, r²SCAN+rVV10 and, in all but the dearest crystals, PBE0-D4 are single points on those structures. The compound is taken to stay this crystal and to evaporate whole: melting, other crystal forms, the loss of a ligand and decomposition weren't calculated, so a value doesn't show that it can be sublimed. In a check against measurements, rev-vdW-DF2 met our marks for enthalpies and temperatures, but missed our mark for changes between like compounds. They're mostly halides, carbonyls, cyclopentadienyls and β-diketonates, with no amide or alkoxide. Some vibrations, single points and gases' shapes were redone after its first scores. On 69 measured crystals the enthalpy's mean error was 13% in rev-vdW-DF2, 13% in r²SCAN-D4, 19% in r²SCAN+rVV10 and 11% in PBE0-D4, with biases of +8%, +3%, +17% and +3%. Part of that is the measurements', as two of one compound differ by 13% on average, in the 39 that have several. In rev-vdW-DF2 the change between 92 like pairs was off by 14 kJ/mol (81% of its mean size), with the right sign in 40 of the 53 changes of 10 kJ/mol or more. On 29, the kelvins at which a measured pressure is reached were off by 8%, 12%, 8% and 12%, in that order of methods, and the pressures by a mean 1.0, 1.6, 1.0 and 1.7 powers of ten. For the 16 metal-organics, hypothetical packings included, log10 of the calculated pressure over the measured one averaged +1.2, +1.9, +0.1 and +2.4, and 9 M(acac)3's entropies of sublimation were 12 to 20% too high, which r²SCAN+rVV10's high enthalpies offset. Hypothetical packings were off by 24% in 25 enthalpies and 15% in 6 temperatures, in rev-vdW-DF2. The worst temperature, ZrBr4's, was off by -44%."], "members": [{"member": "Fe(C5H4I)(C5H5) in P-1, COD 2017399", "rev-vdW-DF2": 92.3, "r²SCAN-D4": 81.2, "r²SCAN+rVV10": 94.4, "PBE0-D4": 86.9}, {"member": "Fe(C5H4I)(C5H5) in Pc, COD 2017400", "rev-vdW-DF2": 93.4, "r²SCAN-D4": 81.6, "r²SCAN+rVV10": 95.3, "PBE0-D4": 87.2}, {"member": "Ru(C5H4I)(C5H5) in Pc, hypothetical, packed as its analogue in COD 2017400", "rev-vdW-DF2": 99.3, "r²SCAN-D4": 87.2, "r²SCAN+rVV10": 102.0, "PBE0-D4": 93.3}], "agreement": {"margin": 2.0, "all methods": {"on_each_member's_sign": {"agree": 3, "disagree": 0}, "on_each_pair's_order": {"agree": 2, "disagree": 0, "too_close_to_tell": 1}}, "r²SCAN-D4 against rev-vdW-DF2": {"on_each_member's_sign": {"agree": 3, "disagree": 0}, "on_each_pair's_order": {"agree": 2, "disagree": 0, "too_close_to_tell": 1}, "mean_difference": -11.7, "mean_absolute_difference_as_percent_of_the_mean_size": 12.3, "mean_absolute_difference_in_changes_between_members_as_percent_of_their_mean_size": 14.3}, "r²SCAN+rVV10 against rev-vdW-DF2": {"on_each_member's_sign": {"agree": 3, "disagree": 0}, "on_each_pair's_order": {"agree": 2, "disagree": 0, "too_close_to_tell": 1}, "mean_difference": 2.23, "mean_absolute_difference_as_percent_of_the_mean_size": 2.4, "mean_absolute_difference_in_changes_between_members_as_percent_of_their_mean_size": 11.4}, "PBE0-D4 against rev-vdW-DF2": {"on_each_member's_sign": {"agree": 3, "disagree": 0}, "on_each_pair's_order": {"agree": 2, "disagree": 0, "too_close_to_tell": 1}, "mean_difference": -5.87, "mean_absolute_difference_as_percent_of_the_mean_size": 6.2, "mean_absolute_difference_in_changes_between_members_as_percent_of_their_mean_size": 11.4}}}, {"quantity": "the temperature at which the crystal's vapour pressure is 133 Pa, in K", "methods_and_checks": ["Plane-wave PAW DFT in VASP 6.6.1, at 520 eV, without spin–orbit coupling. rev-vdW-DF2 relaxed the crystal, with its cell and in its starting symmetry unless a mode at Γ proved clearly unstable, and the free molecule. r²SCAN-D4, r²SCAN+rVV10 and, in all but the dearest crystals, PBE0-D4 are single points on those structures. The compound is taken to stay this crystal and to evaporate whole: melting, other crystal forms, the loss of a ligand and decomposition weren't calculated, so a value doesn't show that it can be sublimed. Every method shares rev-vdW-DF2's harmonic vibrations. The crystal has no thermal expansion or disorder, which overstates the entropy of sublimation and the pressure. The gas is ideal, with one conformer and any mirror image. Above its melting point the real pressure is the liquid's, which is lower. In a check against measurements, rev-vdW-DF2 met our marks for enthalpies and temperatures, but missed our mark for changes between like compounds. They're mostly halides, carbonyls, cyclopentadienyls and β-diketonates, with no amide or alkoxide. Some vibrations, single points and gases' shapes were redone after its first scores. On 69 measured crystals the enthalpy's mean error was 13% in rev-vdW-DF2, 13% in r²SCAN-D4, 19% in r²SCAN+rVV10 and 11% in PBE0-D4, with biases of +8%, +3%, +17% and +3%. Part of that is the measurements', as two of one compound differ by 13% on average, in the 39 that have several. In rev-vdW-DF2 the change between 92 like pairs was off by 14 kJ/mol (81% of its mean size), with the right sign in 40 of the 53 changes of 10 kJ/mol or more. On 29, the kelvins at which a measured pressure is reached were off by 8%, 12%, 8% and 12%, in that order of methods, and the pressures by a mean 1.0, 1.6, 1.0 and 1.7 powers of ten. For the 16 metal-organics, hypothetical packings included, log10 of the calculated pressure over the measured one averaged +1.2, +1.9, +0.1 and +2.4, and 9 M(acac)3's entropies of sublimation were 12 to 20% too high, which r²SCAN+rVV10's high enthalpies offset. Hypothetical packings were off by 24% in 25 enthalpies and 15% in 6 temperatures, in rev-vdW-DF2. The worst temperature, ZrBr4's, was off by -44%."], "members": [{"member": "Fe(C5H4I)(C5H5) in P-1, COD 2017399", "rev-vdW-DF2": 352.0, "r²SCAN-D4": 307.0, "r²SCAN+rVV10": 361.0, "PBE0-D4": 330.0}, {"member": "Fe(C5H4I)(C5H5) in Pc, COD 2017400", "rev-vdW-DF2": 353.0, "r²SCAN-D4": 305.0, "r²SCAN+rVV10": 361.0, "PBE0-D4": 328.0}], "agreement": {"margin": 5.0, "all methods": {"on_each_member's_sign": {"agree": 2, "disagree": 0}, "on_each_pair's_order": {"agree": 0, "disagree": 0, "too_close_to_tell": 1}}, "r²SCAN-D4 against rev-vdW-DF2": {"on_each_member's_sign": {"agree": 2, "disagree": 0}, "on_each_pair's_order": {"agree": 0, "disagree": 0, "too_close_to_tell": 1}, "mean_difference": -46.5, "mean_absolute_difference_as_percent_of_the_mean_size": 13.2, "mean_absolute_difference_in_changes_between_members_as_percent_of_their_mean_size": null}, "r²SCAN+rVV10 against rev-vdW-DF2": {"on_each_member's_sign": {"agree": 2, "disagree": 0}, "on_each_pair's_order": {"agree": 0, "disagree": 0, "too_close_to_tell": 1}, "mean_difference": 8.5, "mean_absolute_difference_as_percent_of_the_mean_size": 2.4, "mean_absolute_difference_in_changes_between_members_as_percent_of_their_mean_size": null}, "PBE0-D4 against rev-vdW-DF2": {"on_each_member's_sign": {"agree": 2, "disagree": 0}, "on_each_pair's_order": {"agree": 0, "disagree": 0, "too_close_to_tell": 1}, "mean_difference": -23.5, "mean_absolute_difference_as_percent_of_the_mean_size": 6.7, "mean_absolute_difference_in_changes_between_members_as_percent_of_their_mean_size": null}}}]}